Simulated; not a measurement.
{"formula": "LiCo5Al6", "space_group": "Cmmm", "property": "optical response and colour of a metal", "method": {"name": "r²SCAN", "program": "dft", "known_error": "In our tests on 21 metals, its reflectance near 633 nm missed the measured one by 4 percentage points in the median, but by 19 to 28 in copper, TiN and AuAl₂, and in an earlier test by 38 in VN."}, "notes": ["The spectrum is that of independent particles, without local fields or spin–orbit coupling. The free electrons' damping isn't calculated, but taken as 0.1 eV. The transitions between bands are smeared by 0.1 eV, and their lifetimes, which would smooth peaks and dips, are left out.", "A reflectance is a flat surface's at normal incidence, and the colour is that of its mirror reflection in daylight. They and ε are means over polarisations. The film is free-standing and has that mean ε, and the sunlight is AM1.5G. The sphere is far smaller than the wavelength, and a value for a range is a mean over photon energy. The dip is the lowest clear local minimum from 390 to 750 nm, and its place is only rough.", "These are the figures of the magnetic order that is given, and can change much with that order. The plasma energy and colour can be far off if the moments are false.", "The lowest plasmon is taken as the first energy at which ε₁ rises through zero with an ε₂ under 2, or under 5 if that zero is sharp. The strongest peak of energy loss can lie far higher. Over 8 eV ε₁ often grazes zero, so the plasmon can be many eV wide, and another zero could have counted. Its energy hasn't been tested against measurement.", "The remaining notes are on the crystal's structure and ground state.", "r²SCAN puts the magnetic metals Cr, Fe and Co too low in energy beside many of their compounds, so one that has been made can seem unstable, most of all where that element is among its competing phases.", "r²SCAN can give a metal moments that are too large, or that the real one lacks, and can choose the wrong order."], "caution": "The crystal's structure or ground state is in some doubt; see the notes after the results.", "values": {"unscreened_plasma_energy_of_free_electrons_eV": 4.25, "least_unscreened_plasma_energy_over_polarisations_eV": 2.94, "polarisation_of_plasmon_and_onset": "along a", "lowest_plasmon_eV": 19.36, "interband_onset_eV": null, "reflectance_percent": {"450 nm": 34, "550 nm": 43, "633 nm": 53, "650 nm": 53}, "permittivity_at_633_nm": {"ε1": -3.0, "ε2": 14}, "dip_in_reflectance": {"wavelength_nm": 390, "reflectance_percent": 31}, "interband_ε2": {"0.5 eV": 43, "0.75 eV": 26, "1 eV": 24, "1.25 eV": 22, "1.5 eV": 19, "2 eV": 13, "3 eV": 7.5, "5 eV": 10}, "plasmonic_quality_−ε1/ε2_at_633_nm": 0.22, "colour_CIELAB": {"L*": 73, "a*": 4, "b*": 12, "C*": 13}, "sunlight_absorbed_by_an_opaque_piece_percent": 47, "daylight_through_a_10_nm_film_percent": 39, "width_of_hyperbolic_range_eV": 0.0, "absorption_of_a_small_sphere_in_water_um2_per_um3": {"400 to 700 nm": 21, "700 to 1350 nm": 6.9}, "mean_interband_ε2_from_800_to_2500_nm": 25}, "structure": {"cell": {"a": 4.074, "b": 12.243, "c": 5.608}, "sites": [["Li", "2a", 0, 0, 0], ["Co", "2d", 0, 0, 0.5], ["Co", "4i", 0, 0.3336, 0], ["Co", "4j", 0, 0.3351, 0.5], ["Al", "4l", 0, 0.5, 0.2544], ["Al", "8n", 0, 0.1699, 0.2535]], "relaxed_in": "r²SCAN", "starting_structure": "a calculated one from the Alexandria database"}, "ground_state": {"method": "r²SCAN", "program": "dft", "energy_above_hull_meV_per_atom": 35, "magnetic_order": "ferrimagnetic", "kind_of_order_is_decided_in_this_method": false}, "notes_on_the_results": {"notes": ["The free electrons' plasma energy is 4.25 eV (5.1 along a, 4.4 along b and 2.9 along c). The plasmon is given for light polarised along a, where the crystal conducts best. That polarisation's ε₁ first rises through zero at 2.32 eV, but with an ε₂ of 9.2 that is too damped to count as a plasmon. The lowest zero that is sharp, or has little loss, is the plasmon at 19.36 eV.", "Up to 8 eV, the mean ε₂ of the transitions between bands has local peaks of 11 at 4.7 eV and 12 at 6.2 eV. For light polarised along a, the ε₂ of the transitions between bands is already over 1 at 0.3 eV, the lowest energy that is looked at, so no onset is given. A clear window, in which it stays under 1 just above the plasmon, is looked for only where the plasmon lies under 5 eV.", "Between 0.5 and 5 eV, a small sphere of it in water absorbs with its most prominent peak at 2.72 eV, where its cross-section for each volume is 25 μm² per μm³ and ε is 1.4 + 8.0i for the polarisation that absorbs most. By 5 eV that cross-section has risen further, to 42. The sphere's plasmon needs ε₁ near −3.5 and a small ε₂.", "From 0.69 eV to 1.26 eV, ε₁ is negative for one polarisation and positive for another, and that is the widest of several such stretches. But to count as hyperbolic it has to be larger in size than ε₂ in both, and no such range is 0.05 eV wide. Within that stretch it comes nearest at 0.80 eV, where ε is −29 + 23i along a, −22 + 29i along b and 3.3 + 36i along c.", "The remaining notes are on the crystal's structure and ground state.", "The magnetic order is undecided, since the lowest states are too close to rank with confidence."]}, "run_times": {"this_property": ["r²SCAN single point with independent-particle optics (12 atoms, 576 k-points, 127 bands, k·p interpolation between the k-points, spin-polarised): 1.8 min on 16 vCPUs (Intel Xeon)."]}}